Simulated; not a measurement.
{"formula": "K2AgAlAs2", "space_group": "Ibam", "property": "orbital make-up of the electronic states", "method": {"name": "r²SCAN+rVV10, with Löwdin's projections of the states", "program": "our DFT code", "known_error": "In our tests on 61 crystals, our DFT code and VASP agreed within 0.05 eV on a centre and 1 point on a share nine times in ten, but another choice of orbitals often changes a share by 10 to 60% of itself, and typically moves a centre by 0.1 eV, or by 0.3 for an early metal's d and 0.7 for a metal's p."}, "notes": ["Our DFT code projects the states on free atoms' orbitals, made orthogonal by Löwdin's method, and our own script averages over energy, so counts and shares are approximate.", "A shell's centre is the mean energy of the middle 80% of its filled states, over all its element's atoms, and its marks are the means around their 10% and 90% points. Its count includes its share of the bonds, so a formally empty shell has one too.", "The shares of the highest filled and the lowest empty state are means over any states that are degenerate with them. Those within 0.3 eV can differ, since a flatter band nearby can outweigh that state.", "The remaining notes are on the crystal's structure and ground state.", "The gap in r²SCAN+rVV10 is typically 20 to 30% too narrow, by our tests."], "caution": "Some of these results are doubtful; see the notes after them.", "values": {"filled_shells": {"K 3p": {"electrons_per_atom": 6.0, "centre_eV": -14.76, "lower_mark_eV": -14.9, "upper_mark_eV": -14.7}, "Ag 4d": {"electrons_per_atom": 9.9, "centre_eV": -4.17, "lower_mark_eV": -4.9, "upper_mark_eV": -2.8}, "Al 3p": {"electrons_per_atom": 1.9, "centre_eV": null, "lower_mark_eV": null, "upper_mark_eV": -1.6}, "As 4s": {"electrons_per_atom": 1.6, "centre_eV": -10.27, "lower_mark_eV": -11.4, "upper_mark_eV": -5.4}, "As 4p": {"electrons_per_atom": 4.3, "centre_eV": -2.21, "lower_mark_eV": -4.9, "upper_mark_eV": -0.4}}, "shares_within_0.3_eV_of_the_valence_band_top_percent": {"As 4p": 82, "Ag 4d": 9, "Al 3p": 2, "the rest": 7}, "shares_within_0.3_eV_of_the_conduction_band_bottom_percent": {"As 4s": 31, "As 4p": 10, "the rest": 58}, "shares_of_the_highest_filled_state_percent": {"As 4p": 85, "Ag 4d": 10, "Al 3p": 4, "the rest": 2}, "shares_of_the_lowest_empty_state_percent": {"As 4s": 35, "As 4p": 3, "the rest": 62}}, "structure": {"cell": {"a": 6.224, "b": 15.352, "c": 6.2}, "sites": [["K", "8j", 0.218, 0.1743, 0], ["Ag", "4a", 0, 0, 0.25], ["Al", "4b", 0.5, 0, 0.25], ["As", "8j", 0.2115, 0.4027, 0]], "relaxed_in": "r²SCAN+rVV10", "starting_structure": "a calculated one, made by putting other elements into a structure from the Materials Project or the Crystallography Open Database and relaxing it with the learned potential PET-OMat"}, "ground_state": {"method": "r²SCAN+rVV10", "program": "our DFT code", "energy_above_hull_meV_per_atom": 6, "magnetic_order": "none"}, "notes_on_the_results": {"notes": ["Part of Al 3p lies far down, among the s bands, which pull its lower mark down to −10.7 eV, and can pull its centre too, which comes out at −5.20 eV, so neither is given as a value.", "Energies are from the valence-band top, and states are counted down to −12 eV, or −17 for K 3p, Al 3p, As 4s and As 4p. A shell may have gaps between its marks, so its centre is a mean and needn't be a level. Weight in a distant band can pull a mark far out, and the centre too.", "The highest energy at which K 3p holds most of the states is −14.64 eV, and the next band begins 2.85 eV above that.", "The rest of the states lies in shells that aren't named, such as most elements' outer s, or in no orbital, as between the atoms. At the conduction-band bottom it is so large that the named shells are a poor description. Most metals' empty p shells aren't projected on, so their neighbours' counts and shares take in part of that weight."]}, "run_times": {"this_property": ["Our DFT code, r²SCAN+rVV10 single point with density of states (12 atoms, 5×5×5 k-mesh, 10×10×10 k-mesh for the density of states): 41 s on 16 vCPUs (Intel Xeon)."]}}